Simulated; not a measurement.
{"what": "The passage of one Sn atom through monolayer 1H-MoSe₂ with two Se vacancies, one in each face and as close as they can be.", "series": ["Metals through monolayer 1H-MoSe₂ with two Se vacancies, one in each face and as close as they can be (the metal changes)", "Sn through openings in monolayer 1H-MoSe₂ (the opening changes)", "Sn through sheets with two chalcogen vacancies, one in each face and as close as they can be (the sheet changes)"], "method": "Plane-wave PAW DFT in our DFT code, with a smooth cutoff about 450 eV, Gaussian smearing of 0.01 eV, a dipole correction and a search for lower electronic states at each minimum and top. Structures, and every value that names no other method, are from r²SCAN+rVV10 on Γ alone, at its own lattice constant. The values of HSE06+rVV10, rev-vdW-DF2, RPBE are single points at those structures, and not their own minima or saddles. HSE06's rVV10 has our DFT code's own fitted damping. RPBE has no dispersion. Each value under energies includes the change that r²SCAN+rVV10 gave on a Γ-centred 3×3 k-mesh. The periodic cell is neutral, with one guest, and the sheet free-standing, with no substrate, metal film or field. Energies are static, with no zero-point or thermal terms, and with collinear spin and no spin–orbit coupling.", "search": "The learned potential PET-MAD-S 1.6 proposed the structures: it dropped the atom on up to ten spots of each face (or of one, where they're alike) and put it at 16 random places in the sheet, all within 2.5 Å of the defect's middle, and relaxed 11 ways through, of which 2 had their minima relaxed in DFT. The minima and tops given here were then relaxed in r²SCAN+rVV10, with every atom free and the cell fixed, the tops by a climbing elastic band. The atom was also dropped into the widest channel in r²SCAN+rVV10 itself. The path is the lowest over all those hops, which may be joined through copies by symmetry. Hops that looked far lower than the highest weren't climbed. No path was tried on which the atom stays behind in place of one of the sheet's, so a lower route may exist.", "lab_check": "The barriers are unchecked, as we found no measured one for a metal's passage through a known opening. Against related measurements, mostly on supported sheets or bulk crystals, r²SCAN+rVV10 missed two of our marks. Taking a top under the free atom's energy plus 0.3 eV as passable, it gave 4 of 5 reported outcomes (3 of them inferred with DFT's help), but not the only one that was blocked, Au at bilayer silica. For K on graphene it gave a binding 46% (0.46 eV) stronger, and a height just over 7% lower, than those on graphite, against marks of 25% and 7%. It met our marks on 6 bond lengths in graphene's holes (1.2% off on average; 4 are EXAFS fits of N-doped carbon powders) and on adatoms' sites and magnetism (5 of 6 right, but not Co's site).", "known_errors": "The search can miss a lower path or minimum. A second one, with other random starts and twice the effort, moved 5 of 58 random cases' barriers by over 0.1 eV: one down by 0.4 eV (53%), and four up by 8 to 14%. Another learned potential led DFT to a barrier over 0.1 eV lower in 2 of 27 (by 4 to 5%), and to such a deeper minimum in 1 of 28 (by 7% of its binding). Cells about twice as large moved 10 barriers by 0.05 eV on average (1.5% of their mean, but 45% of the smallest), and their binding energies by up to 7%, though the cases that depend most on the k-mesh weren't among them. In 4 cases VASP, on the same structures, differed by up to 0.02 eV in the barrier (at most 8%) and up to 0.13 eV in the binding energy (29% of that one).", "definitions": "A minimum counts if the guest has pulled none of the sheet's atoms from its place and lies within 3.3 Å of the defect's axis, or else only where no other was found. A landing is the lowest such one that an atom dropped from that side relaxed into, which can lie within the sheet, or at which the proposed paths stopped at over 2.2 Å from the middle on that side, if the way from there has the same top. A barrier is the path's top over that landing, so it leaves out the energy to get away again afterwards. The binding energy is the free atom's and the empty sheet's, less that of the deepest minimum that counts, which needn't lie on the path. A height is over the sheet's middle plane, as that lies about the atom. The solid metal is β-Sn.", "empty_sheet": {"cell": "Mo27Se52", "unstrained_lattice_constant_A": 3.304, "faces_are_alike": true, "widest_straight_channel_radius_to_the_nuclei_A": 1.78, "cell_moment_muB": {"r²SCAN+rVV10": 0.0, "HSE06+rVV10": 0.0, "rev-vdW-DF2": 0.0, "RPBE": 0.0}, "highest_filled_and_lowest_empty_level_from_the_upper_vacuum_eV": {"r²SCAN+rVV10": [-5.6, -4.43], "HSE06+rVV10": [-5.84, -4.25]}, "about": "This is the lowest form that was found from starts near the plain cut. One whose atoms have hopped to other sites could be lower.", "largest_move_as_the_opening_relaxed_A": 0.28}, "free_atom_moment_muB": {"r²SCAN+rVV10": 2.0, "HSE06+rVV10": 2.0, "rev-vdW-DF2": 2.0, "RPBE": 2.0}, "energies": {"barrier_from_above_eV": {"r²SCAN+rVV10": 2.47, "HSE06+rVV10": 2.1, "rev-vdW-DF2": 2.55, "RPBE": 2.73}, "binding_energy_eV": {"r²SCAN+rVV10": 3.11, "HSE06+rVV10": 3.46, "rev-vdW-DF2": 3.09, "RPBE": 2.26}, "top_over_the_free_atom_eV": {"r²SCAN+rVV10": -0.64, "HSE06+rVV10": -1.35, "rev-vdW-DF2": -0.55, "RPBE": 0.48}, "deepest_minimum_over_the_solid_metal_eV": {"r²SCAN+rVV10": 0.28}, "top_over_the_solid_metal_eV": {"r²SCAN+rVV10": 2.75}, "deepest_minimum_over_an_adatom_on_the_perfect_sheet_eV": {"r²SCAN+rVV10": -2.0, "HSE06+rVV10": -2.35, "rev-vdW-DF2": -1.98, "RPBE": -1.67}, "top_over_an_adatom_on_the_perfect_sheet_eV": {"r²SCAN+rVV10": 0.48, "HSE06+rVV10": -0.24, "rev-vdW-DF2": 0.56, "RPBE": 1.06}}, "agreement": {"barrier_from_above": "The 4 functionals span 0.63 eV (26% of r²SCAN+rVV10's value), and agree on the sign.", "binding_energy": "The 4 functionals span 1.20 eV (39% of r²SCAN+rVV10's value), and agree on the sign.", "top_over_the_free_atom": "The 4 functionals span 1.83 eV (286% of r²SCAN+rVV10's value), and differ in sign."}, "rates": {"about": "log₁₀ of the passages a second of an atom at the upper landing, by Arrhenius's law with an assumed, and not calculated, attempt frequency of 10¹³ per second. It leaves out getting away on the far side, and the atom's leaving by easier ways.", "at_100_C": {"r²SCAN+rVV10": -20.4, "HSE06+rVV10": -15.4, "rev-vdW-DF2": -21.4, "RPBE": -23.9, "spread_in_decades": 8.5}, "at_400_C": {"r²SCAN+rVV10": -5.5, "HSE06+rVV10": -2.7, "rev-vdW-DF2": -6.1, "RPBE": -7.4, "spread_in_decades": 4.7}}, "landing_from_above": {"height_A": 2.41, "nearest_neighbours_A": {"Mo": [2.93, 2.93, 2.98]}, "guest_hirshfeld_moment_muB": 0.0, "guest_bader_charge_e": 0.44, "largest_move_of_a_sheet_atom_A": 0.17, "cell_moment_muB": {"r²SCAN+rVV10": 0.0, "HSE06+rVV10": 0.0, "rev-vdW-DF2": 0.0, "RPBE": 0.0}, "highest_filled_and_lowest_empty_level_from_the_upper_vacuum_eV": {"r²SCAN+rVV10": [-5.12, -4.49], "HSE06+rVV10": [-5.37, -4.37]}}, "top_of_the_path": {"height_A": 1.13, "nearest_neighbours_A": {"Mo": [2.61, 2.61, 2.66]}, "guest_hirshfeld_moment_muB": 0.0, "guest_bader_charge_e": 0.05, "sheet_bonds_opened": ["Mo–Mo from 2.82 to 4.47 Å", "Mo–Mo from 2.82 to 4.47 Å", "Mo–Mo from 2.82 to 3.47 Å"], "sheet_bonds_made": ["Mo–Mo from 3.49 to 2.70 Å", "Mo–Mo from 3.49 to 2.70 Å", "Mo–Se from 4.40 to 2.81 Å"], "largest_move_of_a_sheet_atom_A": 1.4, "cell_moment_muB": {"r²SCAN+rVV10": 0.0, "HSE06+rVV10": 0.0, "rev-vdW-DF2": 0.0, "RPBE": 0.0}, "highest_filled_and_lowest_empty_level_from_the_upper_vacuum_eV": {"r²SCAN+rVV10": [-5.21, -4.77], "HSE06+rVV10": [-5.46, -4.65]}, "energy_of_bending_the_sheet_alone_eV": 4.03}, "path": {"about": "From above to below, in r²SCAN+rVV10, without the finer mesh. Energies count from the landing from above, and the images' include the smearing's entropy.", "steps": [{"minimum_eV": 0.0, "height_A": 2.41, "nearest_neighbours_A": {"Mo": [2.93, 2.93, 2.98]}}, {"hop": "climbed", "top_eV": 2.45, "images_height_A": [2.41, 1.89, 1.47, 1.13, 0.55, 0.0], "images_eV": [0.0, 1.11, 1.35, 2.47, 1.87, 1.6], "images_cell_moment_muB": [0, 0, 0, 0, 0, 0]}, {"minimum_eV": 1.6, "height_A": 0.0, "nearest_neighbours_A": {"Mo": [2.58, 2.59, 2.59]}}, {"hop": "a copy of another by symmetry", "top_eV": 2.45, "images_height_A": [-0.0, -0.55, -1.13, -1.47, -1.89, -2.41], "images_eV": [1.6, 1.87, 2.47, 1.35, 1.11, 0.0], "images_cell_moment_muB": [0, 0, 0, 0, 0, 0]}, {"minimum_eV": 0.0, "height_A": -2.41, "nearest_neighbours_A": {"Mo": [2.93, 2.93, 2.98]}}], "crosses_this_far_from_the_axis_A": 0.9, "higher_paths_tops_eV": [2.99]}, "structures": {"about": "Cartesian positions in Å, from r²SCAN+rVV10, of the guest and of 24 of the sheet's atoms about its way.", "cell": [[14.866, 8.583, 0.0], [-14.866, 8.583, 0.0], [0.0, 0.0, 17.0]], "empty": ["Mo 3.24 -1.87 0.00", "Mo 1.41 0.81 0.00", "Se 3.15 0.02 1.65", "Se 3.15 0.02 -1.65", "Mo 4.89 0.96 0.00", "Mo -1.41 0.81 0.00", "Mo -3.28 3.76 0.00", "Se -1.59 2.72 1.65", "Se -1.59 2.72 -1.65", "Mo 0.00 3.74 0.00", "Se 1.59 2.72 1.65", "Se 1.59 2.72 -1.65", "Mo 3.28 3.76 0.00", "Mo -1.62 -4.72 0.00", "Mo -3.24 -1.87 0.00", "Se -1.56 -2.74 1.65", "Se -1.56 -2.74 -1.65", "Mo 1.62 -4.72 0.00", "Mo 0.00 -1.63 0.00", "Se 1.56 -2.74 1.65", "Se 1.56 -2.74 -1.65", "Mo -4.89 0.96 0.00", "Se -3.15 0.02 1.65", "Se -3.15 0.02 -1.65"], "landing_from_above": ["Sn 0.05 0.03 2.43", "Mo 3.28 -1.84 0.02", "Mo 1.56 0.90 0.01", "Se 3.26 0.04 1.67", "Se 3.24 0.02 -1.65", "Mo 4.94 0.97 -0.01", "Mo -1.50 0.68 0.03", "Mo -3.26 3.73 0.00", "Se -1.56 2.69 1.65", "Se -1.55 2.68 -1.62", "Mo 0.04 3.77 0.02", "Se 1.67 2.80 1.66", "Se 1.63 2.79 -1.65", "Mo 3.31 3.80 -0.01", "Mo -1.65 -4.74 0.00", "Mo -3.31 -1.91 0.01", "Se -1.66 -2.81 1.68", "Se -1.62 -2.78 -1.65", "Mo 1.61 -4.69 0.00", "Mo -0.16 -1.64 0.03", "Se 1.55 -2.70 1.65", "Se 1.55 -2.68 -1.62", "Mo -4.93 0.94 0.00", "Se -3.26 -0.03 1.68", "Se -3.22 -0.02 -1.65"], "top_of_the_path": ["Sn 0.38 0.22 1.25", "Mo 3.31 -1.95 0.07", "Mo 2.57 1.48 0.41", "Se 3.62 -0.23 1.89", "Se 3.29 -0.01 -1.53", "Mo 5.13 0.73 0.02", "Mo -1.86 0.93 0.11", "Mo -3.30 3.81 -0.02", "Se -1.70 2.88 1.71", "Se -1.61 2.74 -1.61", "Mo -0.03 3.84 0.07", "Se 1.61 3.25 1.89", "Se 1.64 2.85 -1.53", "Mo 3.20 4.08 0.02", "Mo -1.71 -4.76 -0.01", "Mo -3.29 -1.90 0.05", "Se -1.71 -2.92 1.76", "Se -1.70 -2.82 -1.67", "Mo 1.65 -4.76 -0.02", "Mo -0.12 -2.07 0.11", "Se 1.64 -2.92 1.71", "Se 1.57 -2.77 -1.61", "Mo -4.98 0.90 -0.01", "Se -3.38 -0.02 1.76", "Se -3.29 -0.06 -1.67"]}, "run_times": ["relaxation with r²SCAN+rVV10 in our DFT code (3 atoms): 7 s on 8 vCPUs (AMD EPYC).", "starting structures, relaxed by the learned potential PET-MAD-S 1.6 (79 atoms): 41 s on 4 vCPUs (AMD EPYC).", "r²SCAN+rVV10 relaxations in our DFT code, with searches for lower electronic states, 18 runs (79 to 80 atoms): 153 to 626 s each on 16 vCPUs (AMD EPYC).", "a search for resting places and paths, by the learned potential PET-MAD-S 1.6 (80 atoms): 568 s on 8 vCPUs (AMD EPYC).", "r²SCAN+rVV10 climbing elastic band in our DFT code, with a search for lower electronic states at its top, 3 runs (80 atoms): 918 to 3,246 s each on 16 vCPUs (AMD EPYC).", "single points in our DFT code, with searches for lower electronic states, by r²SCAN+rVV10, rev-vdW-DF2, RPBE, 4 runs (1 to 80 atoms): 136 to 716 s each on 16 vCPUs (AMD EPYC).", "HSE06+rVV10 single point in our DFT code, started from r²SCAN+rVV10's, with searches for lower electronic states, 4 runs (1 to 80 atoms): 23 to 56 s each on one H200.", "single points in our DFT code, with searches for lower electronic states, by r²SCAN+rVV10 (79 atoms): 246 s on 16 vCPUs (AMD EPYC).", "r²SCAN+rVV10 relaxation of the solid metal in our DFT code (2 atoms): 20 s on 8 vCPUs (AMD EPYC)."]}